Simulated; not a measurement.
{"formula": "Rb2TeI6", "space_group": "Fm-3m", "property": "lattice thermal conductivity", "of": {"temperature_K": 300}, "method": {"name": "harmonic phonons by finite displacements in r²SCAN+rVV10", "program": "Our DFT code for the forces and phonopy 4.13 for the interpolation, with our own scripts for the force constants and sums", "known_error": "In our tests of r²SCAN, 11 of 136 crystals with a measured structure had an imaginary mode, and in 7 crystals whose lowest mode was at 20i to 73i cm⁻¹, VASP's lay within 9 cm⁻¹ of it."}, "notes": ["The values leave out spin–orbit coupling.", "The remaining notes are on the crystal's structure and ground state.", "The gap of a halide in r²SCAN+rVV10 is typically 25 to 35% too narrow, by our tests.", "With spin–orbit coupling a gap in r²SCAN+rVV10 is usually too narrow, so it needn't be nearer the real one than the gap without."], "caution": "Some of these results are doubtful; see the notes after them.", "structure": {"cell": {"a": 11.579}, "sites": [["Rb", "8c", 0.25, 0.25, 0.25], ["Te", "4a", 0, 0, 0], ["I", "24e", 0.2535, 0, 0]], "relaxed_in": "r²SCAN+rVV10", "starting_structure": "a calculated one from the Materials Cloud three-dimensional crystals database, as copied in the data set Massive Atomic Diversity"}, "values": {"conductivity_W_per_m_K": null}, "ground_state": {"method": "r²SCAN+rVV10", "program": "our DFT code", "energy_above_hull_meV_per_atom": 11, "magnetic_order": "none"}, "notes_on_the_results": {"notes": ["No conductivity was calculated, since the Boltzmann equation needs every phonon to be real.", "There are imaginary modes at 3 of the 6 wavevectors that were calculated. The lowest calculated mode is 23i cm⁻¹ at Γ. It has 100% of its kinetic energy on I. I moves furthest. So the crystal would probably distort at 0 K, unless zero-point motion prevents it. Heat can make such a structure stable, which harmonic phonons can't show.", "The remaining notes are on the crystal's structure and ground state.", "The crystal lies 11 meV per atom above another structure of this formula, one built by analogy with a form of K₂TeI₆, in space group P2_1/c.", "Another structure of this formula, one from the Materials Project in space group P4/mnc, lies 9 meV per atom below the crystal."]}, "run_times": {"this_property": ["Our DFT code, r²SCAN+rVV10 single point (9 atoms, 4×4×4 k-mesh): 9 s on 4 vCPUs (AMD EPYC).", "Our DFT code, r²SCAN+rVV10 single point, 22 runs: from 9 s (9 atoms, 4×4×4 k-mesh) to 44 s (36 atoms, 16 k-points) on 16 vCPUs (AMD EPYC), summing to 9.5 min.", "Our DFT code, r²SCAN DFPT permittivity and Born charges with their ground state (9 atoms, 4×4×4 k-mesh, further k-points of its own for the field's response): 15 s on 16 vCPUs (AMD EPYC).", "phonopy, phonon spectrum and thermal properties from given force constants (9 atoms): 2 s on 4 vCPUs (AMD EPYC).", "phonopy, phonon density of states from given force constants (9 atoms): 2 s on 4 vCPUs (AMD EPYC).", "Together these used 2.6 vCPU-hours."]}}